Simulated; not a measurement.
{"property": "how strain changes a hop's barrier", "host": "In0.5Ga0.5As ordered in (001) planes", "formula": "InGaAs2", "defect": "Se on a site of As paired with a vacancy of As", "symbol": "Se_As–v_As", "method": "Plane-wave PAW DFT, in a supercell of 256 sites with one k-point away from Γ, Gaussian smearing of 0.01 eV and no symmetry, at 0 K and without vibrations, dispersion or spin–orbit coupling. The starts are the lowest form and the highest saddle of the lowest path for long-range travel that a search with elastic bands had found in r²SCAN, without strain and with an older build. That path keeps the vacancy within 5.8 Å of the guest. r²SCAN relaxed the atoms to 0.005 eV/Å without strain, and to 0.01 at each strain of the series. The saddle, to twice those forces, came from a minimum-mode search that tested its curvature and order once but not its ends, and was mostly followed by relaxations across that mode and our own Newton steps along it. HSE06 and PBEsol each moved the atoms again, without strain. Each method has its own lattice and elastic constants, and its cutoff's middle is 450 eV in r²SCAN, 390 eV in HSE06 and 390 eV in PBEsol. Each relaxed cell was searched for lower electronic states. A strained one starts from the unstrained structure and magnetic order, so another form may come lower under strain. Dipoles come from the stress less the perfect supercell's, averaged over the defect's own symmetry. Charged formation energies have Kumagai and Oba's correction, with r²SCAN's static permittivity and its slope in the strain. Their dipoles take the band edge's own slope, in place of the program's estimated offset. A barrier is a plain difference of energies.", "known_error": "This kind missed its check against measurements. The main methods missed five measured migration volumes, all small, by 93% of their mean size on average. Only one was in a host with a gap, germanium, where r²SCAN has the right sign but over twice the size. No saddle's anisotropy was checked. A migration volume can depend on the supercell's size, mostly in oxides and Ge. In r²SCAN a larger supercell changed 13 of 77 migration volumes by over 10% and 0.5 Å³, with a median of 19% among those. Ten of them were among the 32 in oxides, and two among the five in Ge.", "definitions": "Strain and stress are positive in tension. The conventional cell's a lies along x and its b in the plane of x and y, and tensors are listed as xx, yy, zz, yz, xz and xy. The elastic dipole is minus the formation energy's slope in the strain, with the atoms' chemical potentials fixed. The relaxation volume is that energy's slope in the pressure, where 1 Å³ is 6.24 meV/GPa. It's the crystal's change of volume at a fixed number of sites. An atom's listed neighbours are only its nearest, and may leave out bonds that are over about a tenth longer. So these volumes and the series leave out the new site that a vacancy's atom may take elsewhere, which its formation volume and enthalpy would include. This ordered cell's [1 0 0] is zinc blende's [1 1 0]. A charged defect's values depend on where its electrons go, and have the Fermi level tied to the valence band's top unless they name the conduction band. Where a strain splits either edge, dipoles and slopes take its mean. The barrier is the saddle's energy over the lowest form's, which needn't lie beside it, and leaves out the defect's formation. The migration dipole is the saddle's less the mean over the lowest form's orientations, and a positive migration volume means that pressure raises the barrier. Under biaxial strain the crystal is a film on the named plane with a free face, and under uniaxial stress a bar along the named direction with free sides, both by linear elasticity. Slopes are for the printed orientation under each equivalent plane or direction. The series takes at each sign the one that lowers the energy most, as if the defect could turn, and does so for the form and the saddle separately, so it gives the easiest copy of this hop, which needn't be enough for long-range travel. The barrier's slopes hold only while a strain splits the lowest form's orientations by less than kT.", "notes": ["The guest and the vacancy have formal charges of one sign, so the pair may not stay together.", "Another path's top lay within 0.15 eV of this saddle, and could come lower under strain.", "This charge needn't be the stable one at a given Fermi level.", "The series changes the barrier by more than the margin at which the search met another saddle on this path and another form. No such rival was strained, so at the larger strains this needn't be the barrier to travel.", "Without strain, one such path runs only within one plane, or any equivalent one, and the search found none as low that spreads further."], "host_crystal": {"space_group": "P-4m2", "a_b_c_Å": {"r²SCAN": [4.153, 4.153, 5.922], "HSE06": [4.16, 4.16, 5.926], "PBEsol": [4.144, 4.144, 5.903]}, "volume_per_atom_Å3": {"r²SCAN": 25.54, "HSE06": 25.64, "PBEsol": 25.35}, "bulk_modulus_GPa": {"r²SCAN": 64, "HSE06": 64, "PBEsol": 61}, "elastic_constants_in_r²SCAN_GPa": {"C11": 118, "C12": 25, "C13": 48, "C33": 99, "C44": 46, "C66": 24}, "band_gap_eV": {"r²SCAN": 0.3, "HSE06": 0.61}, "gap_under_pressure_meV_per_GPa": {"r²SCAN": 96.0, "HSE06": 103.9}}, "lowest_form": {"charge": 2, "net_spin_μB": 0, "structure_in_r²SCAN": {"point_group_within_0.04_Å": "1", "in_words": "One Se has 2 Ga at 2.58 to 2.63 Å and 2 In at 2.70 to 2.82 Å, and lies on a site of As, which in the perfect crystal has 4 neighbours at a mean 2.55 Å. A site of As, which in the perfect crystal has 4 neighbours at a mean 2.55 Å, is empty, with 1 In at 2.02 Å, 1 In at 2.21 Å and 2 Ga at 3.00 to 3.04 Å from its middle. The host's other largest moves are In by 0.65 Å, Ga by 0.55 Å, Ga by 0.51 Å and In by 0.48 Å.", "nearest_atoms_Å": ["Se -1.02 1.02 1.59", "In -0.44 -1.08 -0.20", "In 2.62 -1.02 -0.07", "Ga 1.10 1.08 3.04", "Ga -3.22 1.05 3.03", "In -1.09 3.19 -0.01", "Ga 1.02 1.50 -3.22", "Ga 1.03 -3.57 -3.23"]}, "Bader_charges_and_volumes_in_r²SCAN": "Se -0.84 e and 33.1 Å³; the perfect host's As -0.80 e and 30.9 Å³; the perfect host's Ga +0.78 e and 17.3 Å³; the perfect host's In +0.83 e and 22.9 Å³", "elastic_dipole_eV": {"r²SCAN": [-6.6, 6.0, -3.0, 0.6, -0.4, -0.2], "HSE06": [-6.8, 6.3, -2.6, 0.6, -0.4, -0.2]}, "relaxation_volume_Å3": {"r²SCAN": -2.9, "HSE06": -2.5}, "relaxation_volume_with_the_Fermi_level_at_the_conduction_band_Å3": {"r²SCAN": 27.8, "HSE06": 30.8}}, "saddle": {"charge": 2, "net_spin_μB": 0, "structure_in_r²SCAN": {"point_group_within_0.04_Å": "1", "in_words": "One Se has 2 Ga at 2.57 to 2.65 Å and 2 In at 2.69 to 2.73 Å, and lies on a site of As, which in the perfect crystal has 4 neighbours at a mean 2.55 Å. One In lies between the sites, with 2 As at 2.50 to 2.61 Å, 1 Se at 2.69 Å and 1 Ga at 2.99 Å. One As lies between the sites, with 1 Ga at 2.47 Å, 1 In at 2.50 Å and 1 In at 2.66 Å. A site of In, which in the perfect crystal has 4 neighbours at a mean 2.62 Å, is empty, with 1 As at 2.63 Å and 1 Se at 2.71 Å from its middle. A site of As, which in the perfect crystal has 4 neighbours at a mean 2.55 Å, is empty, with 1 In at 2.04 Å, 1 Ga at 2.58 Å and 1 Ga at 3.01 Å from its middle. A site of As, which in the perfect crystal has 4 neighbours at a mean 2.55 Å, is empty, with 2 Ga at 2.58 to 2.71 Å and 1 In at 2.64 Å from its middle. The host's other largest moves are In by 0.74 Å, Ga by 0.53 Å and As by 0.35 Å.", "nearest_atoms_Å": ["In 0.06 -1.26 -0.20", "Se 2.46 -0.47 -1.14", "As -1.46 0.71 -0.30", "In -0.05 3.27 0.88", "Ga -1.75 2.00 -2.38", "Ga 2.53 -2.61 -2.55", "Ga -1.91 1.89 3.40", "Ga -1.55 -2.59 -2.33", "As 0.38 -2.49 2.08", "In -3.78 -0.22 0.61", "Ga 2.38 1.84 -2.45", "In 4.57 -0.42 0.59", "Ga 2.87 1.70 3.78", "As 2.16 3.69 -0.85"]}, "Bader_charges_and_volumes_in_r²SCAN": "Se -0.84 e and 33.6 Å³; In +0.73 e and 24.4 Å³; As -0.66 e and 31.5 Å³", "elastic_dipole_eV": {"r²SCAN": [3.2, 9.0, -4.6, 2.0, -1.1, -6.4], "HSE06": [4.4, 9.4, -3.4, 1.3, -1.4, -6.0]}, "relaxation_volume_Å3": {"r²SCAN": 6.8, "HSE06": 9.1}, "relaxation_volume_with_the_Fermi_level_at_the_conduction_band_Å3": {"r²SCAN": 37.6, "HSE06": 42.4}}, "hop": {"largest_moves_between_its_ends": "As by (0.4, 1.5, 1.1) Å and In by (-0.5, -1.4, -1.1) Å", "barrier_eV": {"r²SCAN": 2.45, "HSE06": 2.51, "PBEsol": 2.11}, "migration_dipole_eV": {"r²SCAN": [3.6, 9.4, -1.6, 2.0, -1.1, -6.4], "HSE06": [4.6, 9.6, -0.8, 1.3, -1.4, -6.0], "PBEsol": [2.7, 8.0, -1.9, 2.0, -0.7, -6.0]}, "migration_volume_Å3": {"r²SCAN": 9.8, "HSE06": 11.5, "PBEsol": 7.9}, "slopes_of_the_barrier": {"meV_per_%_of_biaxial_strain": {"(0 0 1)": {"r²SCAN": -145, "HSE06": -150, "PBEsol": -125}}, "meV_per_%_of_strain_under_uniaxial_stress": {"[1 0 0]": {"r²SCAN": -42, "HSE06": -48, "PBEsol": -28}, "[0 1 0]": {"r²SCAN": -101, "HSE06": -99, "PBEsol": -86}}}, "classical_rates_with_an_assumed_prefactor_of_1e13_per_s": {"at_400_°C": {"log10_of_hops_per_s": {"r²SCAN": -5.3, "HSE06": -5.8, "PBEsol": -2.8}, "factor_at_1_GPa_of_pressure": {"r²SCAN": 0.35, "HSE06": 0.29, "PBEsol": 0.43}, "range_of_the_methods_in_decades": 3.0}}}, "agreement_of_the_methods": "Each of the defect's volumes and slopes has 2 to 3 methods. Of the 8 that aren't close to zero, they agree on every sign, and their range is a median 16% of the largest size.", "series_in_r²SCAN": {"hydrostatic_pressure": {"volume_change_%": [-1.5, 0.0, 1.5], "pressure_GPa": [1.0, 0.0, -0.92], "lowest_form": {"mean_distance_from_Se_to_its_2_nearest_Ga_Å": [2.588, 2.602, 2.617], "mean_distance_from_an_empty_site_of_As_to_its_neighbours_Å": [2.525, 2.563, 2.6]}, "saddle": {"mean_distance_from_Se_to_its_2_nearest_Ga_Å": [2.591, 2.611, 2.635], "mean_distance_from_an_empty_site_of_As_to_its_neighbours_less_any_that_has_left_its_site_Å": [2.562, 2.594, 2.632]}, "barrier_eV": [2.504, 2.449, 2.385]}, "biaxial_strain_on_(0 0 1)": {"strain_%": [-2.0, -1.0, 0.0, 1.0, 2.0], "stress_GPa": [-2.09, -1.0, 0.0, 0.94, 1.8], "volume_change_per_unit_strain": 1.04, "lowest_form": {"mean_distance_from_Se_to_its_2_nearest_Ga_Å": [2.573, 2.588, 2.602, 2.617, 2.632], "mean_distance_from_an_empty_site_of_As_to_its_neighbours_Å": [2.53, 2.547, 2.563, 2.58, 2.599]}, "saddle": {"mean_distance_from_Se_to_its_2_nearest_Ga_Å": [2.577, 2.594, 2.611, 2.627, 2.644], "mean_distance_from_an_empty_site_of_As_to_its_neighbours_less_any_that_has_left_its_site_Å": [2.55, 2.571, 2.594, 2.617, 2.639]}, "barrier_eV": [2.723, 2.59, 2.449, 2.301, 2.148]}, "uniaxial_stress_along_[1 0 0]_unless_another_is_named": {"strain_%": [-1.0, 0.0, 1.0], "stress_GPa": [-0.98, 0.0, 0.93], "volume_change_per_unit_strain": 0.51, "lowest_form": {"direction": ["[1 0 0]", null, "[0 1 0]"], "mean_distance_from_Se_to_its_2_nearest_Ga_Å": [2.588, 2.602, 2.602], "mean_distance_from_an_empty_site_of_As_to_its_neighbours_Å": [2.565, 2.563, 2.58]}, "saddle": {"direction": ["[1 0 0]", null, "[0 1 0]"], "mean_distance_from_Se_to_its_2_nearest_Ga_Å": [2.61, 2.611, 2.627], "mean_distance_from_an_empty_site_of_As_to_its_neighbours_less_any_that_has_left_its_site_Å": [2.58, 2.594, 2.601]}, "barrier_eV": [2.55, 2.449, 2.412]}}, "run_times": ["r²SCAN relaxation and search for lower states of the perfect supercell, in the DFT code (256 atoms): 312 s on 32 vCPUs (AMD EPYC).", "r²SCAN relaxation and search for lower states, in the DFT code (255 atoms): 624 s on 32 vCPUs (AMD EPYC 9755).", "r²SCAN relaxations and searches for lower states under strain of the perfect supercell, in the DFT code, 4 runs (256 atoms): 576 to 941 s each on 32 vCPUs (AMD EPYC).", "r²SCAN relaxations and searches for lower states under strain, in the DFT code (255 atoms): 4,781 s on 32 vCPUs (AMD EPYC 9755).", "r²SCAN saddle search and search for lower states, in the DFT code (255 atoms): 4,535 s on 32 vCPUs (AMD EPYC 9755).", "r²SCAN saddle searches and searches for lower states under strain, in the DFT code (255 atoms): 8,020 s on 32 vCPUs (AMD EPYC).", "HSE06 relaxation and search for lower states of the perfect supercell, in the DFT code (256 atoms): 104 s on one H200.", "HSE06 relaxation and search for lower states, in the DFT code (255 atoms): 128 s on one H100.", "HSE06 saddle search and search for lower states, in the DFT code (255 atoms): 409 s on one H100.", "PBEsol relaxation and search for lower states of the perfect supercell, in the DFT code (256 atoms): 207 s on 32 vCPUs (AMD EPYC).", "PBEsol relaxation and search for lower states, in the DFT code (255 atoms): 472 s on 32 vCPUs (AMD EPYC 9755).", "PBEsol saddle search and search for lower states, in the DFT code (255 atoms): 684 s on 32 vCPUs (Intel Xeon 6975P-C)."]}